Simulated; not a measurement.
{"formula": "CuScSnTeSe2", "space_group": "Cmcm", "property": "Mössbauer parameters", "of": {"nucleus": "119Sn"}, "method": {"name": "r²SCAN", "program": "dft", "known_error": "In our tests its isomer shifts missed 27 measured ones by 0.12 mm/s on average, and its splittings were typically a quarter off, and too large for tin(II)."}, "notes": ["The parameters are for atoms at rest. Velocities are for the γ ray of 23.87 keV. The splitting has the sign of eQVzz, for the excited level's tabulated quadrupole moment Q of −132 mb (Stone, IAEA, INDC(NDS)-0833, 2021).", "The isomer shift is against CaSnO₃ or SnO₂, from the density at the nucleus by a straight line that is fitted to the measured shifts of 27 sites. How well it ranks similar crystals hasn't been tested.", "Spin–orbit coupling is left out, which can move the gradients at and beside Sn and Te. In our tests it moved some heavy elements' by next to nothing, and Bi's in Bi₂Se₃ by over half.", "The remaining notes are on the crystal's structure and ground state.", "r²SCAN puts Cu's and Ag's filled d levels too high, so such a compound's gap is typically 0.6 to 1.1 eV too narrow, and can close."], "structure": {"cell": {"a": 3.977, "b": 13.568, "c": 10.701}, "sites": [["Cu", "4c", 0, 0.4671, 0.25], ["Sc", "4a", 0, 0, 0], ["Sn", "4c", 0, 0.7875, 0.25], ["Te", "4c", 0, 0.0924, 0.25], ["Se", "8f", 0, 0.3685, 0.061]], "relaxed_in": "r²SCAN", "starting_structure": "a calculated one from the Open Quantum Materials Database"}, "values": {"sites": {"Sn": {"isomer_shift_mm_per_s": 3.84, "quadrupole_splitting_mm_per_s": -0.37, "Vzz_1e21_V_per_m2": 4.41, "asymmetry": 0.2, "Vzz_axis": "along c"}}}, "ground_state": {"method": "r²SCAN", "program": "dft", "energy_above_hull_meV_per_atom": 110, "magnetic_order": "none"}, "notes_on_the_results": {"notes": ["By Löwdin's projections, Sn's valence shell holds 1.93 s and 1.68 p electrons, of which the p orbital along the axis of Vzz holds 0.50 electrons, and the two across it 0.59 each on average. These counts move charge from anions to cations, so they compare only between sites with like neighbours, and to about 0.03 electron. In our tests an imbalance of under 0.2 electron followed the gradient poorly. In a few test crystals an s electron was worth about +3.6 mm/s of shift, and a p electron −0.4."]}, "run_times": {"this_property": ["r²SCAN single point with electric field gradients, 2 runs (12 atoms): 17 s (324 k-points) and 30 s (648 k-points) on 16 vCPUs (AMD EPYC).", "r²SCAN single point (12 atoms, 324 k-points): 26 s on 16 vCPUs (AMD EPYC).", "Together these used 19 vCPU-minutes."]}}